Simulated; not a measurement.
{"formula": "Ba6Mo3O14", "space_group": "P3", "property": "surface energy and band edges", "of": {"face": "(1 1 -2 0)", "terminations": ["2 Ba, with O at 0.38 Å, O at 0.52 Å, 2 O at 0.83 Å and Ba at 1.40 Å beneath it as cut", "2 Ba, with O at 0.41 Å, O at 0.53 Å, 2 O at 0.86 Å and Ba at 1.46 Å beneath it as cut"]}, "method": {"name": "r²SCAN+U (U = 2.7 eV on Mo) on a slab", "program": "dft"}, "notes": ["The cut breaks 18.6 Ba–O (2.58 to 3.07 Å) bonds per nm², for the two new faces together.", "The slab's two sides differ, so its energy and stress are their means, and any pair of numbers is in the order of the terminations.", "In the slab's middle, the orbitals that have a U started from the crystal's own filling. Near its faces they went on from a thinner slab's, which had started from that too. The free atoms were slightly shaken. The outer ions' other fillings weren't searched, and one may lie lower.", "The slab is bare and stoichiometric. A learned potential (PET-OMat) chose its cut and starting positions, from which r²SCAN+U relaxed it, with its middle held.", "The remaining notes are on the crystal's structure and ground state.", "The gap in r²SCAN+U may be too narrow, but a U on Mo or W can also open a gap in a crystal that is really a metal.", "r²SCAN+U can choose the wrong magnetic order, or give one to a crystal that really has none."], "caution": "Some of these results are doubtful; see the notes after them.", "structure": {"cell": {"a": 9.783, "c": 5.071}, "sites": [["Ba", "3d", 0.0044, 0.4312, 0], ["Ba", "3d", 0.3286, 0.2317, 0.5405], ["Mo", "1a", 0, 0, 0.0934], ["Mo", "1b", "1/3", "2/3", 0.5609], ["Mo", "1c", "2/3", "1/3", 0.2677], ["O", "1a", 0, 0, 0.7437], ["O", "1b", "1/3", "2/3", 0.212], ["O", "3d", 0.0597, 0.1917, 0.213], ["O", "3d", 0.2009, 0.7247, 0.685], ["O", "3d", 0.4618, 0.2741, 0.0516], ["O", "3d", 0.523, 0.1281, 0.4831]], "relaxed_in": "r²SCAN+U (U = 2.7 eV on Mo)", "starting_structure": "a calculated one from the Alexandria database", "slab": {"atoms": 230, "thickness_A": 24.5, "surface_cell": {"a": 10.14, "b": 16.94, "gamma": 90.0}}}, "values": {"mean_surface_energy_J_per_m2": null, "ionisation_energy_eV": null, "electron_affinity_eV": null}, "ground_state": {"method": "r²SCAN+U", "program": "dft", "energy_above_hull_meV_per_atom": 94, "magnetic_order": "antiferromagnetic", "kind_of_order_is_decided_in_this_method": false}, "notes_on_the_results": {"notes": ["Those differ slightly, which adds to the error of any difference between the runs, and can by itself fail a check.", "The slab, or the cell that it's set against, may not have kept the crystal's state of spins and orbitals. More than 3.5 Å below the face, neighbouring atoms move 1.5 Å against each other as the slab relaxes, so it may no longer be a piece of this crystal. So its figures are unreliable, and none is given as a value.", "The remaining notes are on the crystal's structure and ground state.", "Started from a learned potential's guess instead, DFT relaxes the crystal into another form, with space group P1 and 18.38 Å³ per atom, which is 5 meV per atom lower."], "on_the_method": {"known_error": "None applies, since it gives no value."}}, "run_times": {"this_property": ["The learned potential PET-OMat, first guess at the structure, which DFT may not use (46 atoms): 17 s on 4 vCPUs (AMD EPYC).", "The learned potential PET-OMat, screening and relaxations of candidate slabs, 6 runs: from 14 s (at most 96 atoms) to 15 min (at most 200 atoms, 8 faces) on 16 vCPUs (AMD EPYC), summing to 39 min.", "r²SCAN+U single point, 3 runs (spin-polarised, cell with vacuum): from 47 min (138 atoms, 9 k-points) to 3.0 h (230 atoms, 6 k-points) on 32 vCPUs, summing to 5.3 h.", "r²SCAN+U single point, 10 runs (spin-polarised): from 22 s (46 atoms, 18 k-points) to 5.2 min (138 atoms, 6 k-points, cell with vacuum) on 16 vCPUs (AMD EPYC), summing to 23 min.", "r²SCAN+U single point, 2 runs (spin-polarised, cell with vacuum): 18 min (230 atoms, 6 k-points) and 60 min (138 atoms, 36 k-points) on 32 vCPUs (AMD EPYC).", "r²SCAN+U relaxation in a fixed cell, 5 runs (spin-polarised): from 2.4 min (46 atoms, 20 k-points, 9 steps) to 8.9 min (138 atoms, 4 k-points, cell with vacuum, 7 steps) on 16 vCPUs (AMD EPYC), summing to 24 min.", "r²SCAN+U relaxation in a fixed cell, 2 runs (spin-polarised, cell with vacuum): 17 min (138 atoms, 2 k-points, 15 steps) and 21 min (230 atoms, 6 k-points, 10 steps) on 32 vCPUs (AMD EPYC).", "r²SCAN+U single point with band energies, 2 runs (spin-polarised): 14 s (46 atoms, 12 k-points, bands at 1 k-point) and 11 min (138 atoms, 6 k-points, bands at 14 k-points, cell with vacuum) on 16 vCPUs (AMD EPYC).", "r²SCAN+U single point with band energies (230 atoms, 6 k-points, bands at 14 k-points, spin-polarised, cell with vacuum): 31 min on 32 vCPUs (AMD EPYC).", "r²SCAN+U single point, unfinished (230 atoms, 18 k-points, spin-polarised, cell with vacuum): 73 min on 32 vCPUs (Intel Xeon).", "r²SCAN+U single point, with its SCF unconverged, 5 runs (230 atoms, spin-polarised, cell with vacuum): from 51 min (4 k-points) to 9.1 h (6 k-points) on 32 vCPUs, summing to 18 h.", "r²SCAN+U single point, out of memory, 3 runs (230 atoms, spin-polarised, cell with vacuum): from 40 s (6 k-points) to 44 s (4 k-points) on 32 vCPUs (Intel Xeon), summing to 2.1 min.", "r²SCAN+U relaxation in a fixed cell, unconverged (230 atoms, 6 k-points, spin-polarised, cell with vacuum, 51 steps): 3.7 h on 32 vCPUs (Intel Xeon).", "HSE06 single point with band energies, 2 runs (46 atoms, 12 k-points, bands at 4 k-points, spin-polarised): 2.5 to 3.0 min each on 32 vCPUs (AMD EPYC).", "PBEsol+U single point, 2 runs (46 atoms, 3 k-points, spin-polarised): 14 to 22 s each on 4 vCPUs (AMD EPYC).", "PBEsol+U search for the lowest filling of the orbitals (46 atoms, 3 k-points, spin-polarised, light settings): 2.6 min on 4 vCPUs (AMD EPYC).", "Together these used 1029 vCPU-hours.", "These runs were for 6 cuts of its faces together."]}}